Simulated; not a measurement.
{"formula": "ScZrZn2Ga2", "space_group": "P-3m1", "property": "Bader charges", "method": {"name": "r²SCAN, with Bader's analysis of the density", "program": "our DFT code", "known_error": "In our tests on over 100 crystals, our DFT code's and VASP's mean charges of an element differed by 0.01 e in the median, and by about 0.3 e at most, in perchlorates, where our DFT code's match a calculation with all the electrons."}, "notes": ["A Bader charge is not an oxidation state: in a salt it's usually smaller, and in an alloy it also counts how the atoms share the space.", "Our own script averages the atoms' charges, and gives any maximum of the density on a bond between two like atoms of a non-metal or metalloid to those atoms.", "Electrons between the atoms, as in an electride, count as an atom's unless the density has a maximum there."], "values": {"mean_charges_e": {"Sc": 1.47, "Zr": 1.3, "Zn": -0.52, "Ga": -0.87}, "mean_basin_volumes_Å3": {"Sc": 11.6, "Zr": 16.2, "Zn": 17.1, "Ga": 20.3}}, "structure": {"cell": {"a": 4.268, "c": 6.507}, "sites": [["Sc", "1a", 0, 0, 0], ["Zr", "1b", 0, 0, 0.5], ["Zn", "2d", "1/3", "2/3", 0.2459], ["Ga", "2d", "1/3", "2/3", 0.7545]], "relaxed_in": "r²SCAN", "starting_structure": "a calculated one from the Open Quantum Materials Database"}, "ground_state": {"method": "r²SCAN", "program": "our DFT code", "energy_above_hull_meV_per_atom": 22, "magnetic_order": "none"}, "run_times": {"this_property": ["Our DFT code, r²SCAN single point with Bader charges (6 atoms, 972 k-points): 19 s on 4 vCPUs (AMD EPYC)."]}}